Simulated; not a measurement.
{"defect": "interstitial H", "place": "3.6 Å into the amorphous SiO₂ from interface 2, the N face, (000-1), of Al₀.₂₅Ga₀.₇₅N under SiO₂", "stack": "SiO₂ on the polar faces of Al₀.₂₅Ga₀.₇₅N", "series": ["interstitial H in a stack of SiO₂ on the polar faces of Al₀.₂₅Ga₀.₇₅N, by its depth at interface 2, the N face, (000-1), of Al₀.₂₅Ga₀.₇₅N under SiO₂"], "model": "The clean cell has 266 atoms and is 11.5 × 11.5 Å in the plane. It repeats 12 Å of Al₀.₂₅Ga₀.₇₅N and 13 Å of amorphous SiO₂, with no vacuum. In the plane the Al₀.₂₅Ga₀.₇₅N has r²SCAN's lattice constant of GaN (a = 3.184 Å). About a quarter of each plane's cations are Al, at random, but its band edges are an ordered alloy's. The film is one small, fully bonded network of about 2.3 g/cm³, which stands in for the glass. Interface 1 has nine Ga–O and three Al–O bonds to the film. Interface 2 has seven N–Si and four N–Ga bonds to the film, with four Ga atoms in the film beside it. Both faces' bonding was chosen by counting electrons, to fill every bond and to offset the crystal's polarisation. The cell has one threefold Al atom and three threefold O atoms. The cell began with the bonds of a model of SiO₂ on the polar faces of GaN. That is one of 48 networks that were annealed by switching bonds under a model of springs, with six H atoms on chosen sorts of site. The learned potential PET-MAD relaxed the lowest, and r²SCAN chose among eight for a low energy, a clean gap, a small field in the channel and a usual density. The cell was aged until 47 anneals and pushes with PET-MAD proposed nothing that r²SCAN put 0.01 eV lower. r²SCAN then relaxed its atoms and its period. A real interface has many local structures, and this is only one.", "method": "Plane-wave PAW DFT in our DFT code, with waves that fade out about a cutoff of 510 eV and end at 561, the one k-point (¼, ¼, ¼) and 0.01 eV of Gaussian smearing. The meta-GGA r²SCAN and the screened hybrid HSE06 each relaxed all the atoms, at a fixed lattice. The learned potential PET-MAD, which knows no charge, relaxed 74 starts near this site and proposed 32 forms. Rough neutral single points, and then the relaxed states' orbitals, suggested which charges could be stable with the Fermi level between about -0.8 and 5.3 eV on HSE06's scale below. No charge past ±4 was tried, nor past ±2 in a cell that differs from the clean one only by an O atom or an added H. r²SCAN relaxed the likeliest forms, and some that were built by rule, with the charge +1, 0 or −1. In each charge that it held, it also relaxed any new form among the lowest two that another learned potential found from those forms and 32 or more distortions. That search had two rounds, whose starts and forms are counted together, repeats included. The second had more and other distortions, and handed up to twice as many forms to r²SCAN. HSE06 relaxed the lowest of them and further starts, with the charge +1, 0 or −1. Each charge's lowest state was then solved again, in every functional, with a free spin and a search for lower electronic states. A charge counts only if it stays at the defect. Its periodic images are removed by this study's own solution of Komsa and Pasquarello's model, with a Gaussian charge and a fitted dipole between layers of calculated permittivity, lined up at the far atoms. As a check, HSE06 relaxed each state again in a cell of twice the area, without that search. A layer's band edges are calculated apart, in the same functional on a k-mesh, and lined up by the potential at its inner atoms. They are the bulk material's, and lack a thin layer's confinement, though a monolayer's are those of the lone sheet. A crystal's have r²SCAN's shift from spin–orbit coupling, which nothing else has, and a glass's lie in the tails of its bands. No energy has vibrations or temperature.", "known_errors": "Against 10 measured levels of dangling bonds at Si and SiC under SiO₂, HSE06 was 0.58 eV off on average (28% of the gap). That failed our check, as it did no better between like cases than predicting no change. On Si its +1/0 levels were on average 0.31 eV too low (28%), and its 0/−1 levels 0.13 eV too high (12%). On SiC those of a C adatom over a second-layer C, which may not be the measured centre, were 2.01 eV too high (62%). On the hollow site, which was tried afterwards, its +1/0 level was 0.43 eV too low (13%), and its 0/−1 level 0.92 eV too high (28%). Against 46 measured levels of main-group defects in bulk crystals, placed in the middle of such stacks' channels, HSE06 gave a value for 43, and was 0.13 eV off on average (7% of the gap). That missed our marks, but beat predicting no change between like cases. Against 24 measured levels of transition metals placed likewise, HSE06 was 0.18 eV off on average (13% of the gap). That passed our check. Against 9 measured levels in insulators, which are less surely assigned, HSE06 gave a value for 7, and was 0.54 eV off on average (8% of the insulator's calculated gap), mostly too low. That missed our marks, but beat predicting no change between like cases. Against 36 measured valence offsets at insulators, HSE06 was 0.73 eV off on average (36% of their size), mostly too low. That missed our marks, but beat predicting no change between like cases. HSE06's isotropic hyperfine couplings were a median of 22% from 9 measured ones. That missed our marks, but beat predicting no change between like cases. This stack's HSE06 barrier for holes from Al₀.₂₅Ga₀.₇₅N into amorphous SiO₂, at its (0001) face, is 2.27 eV (70%) under one laboratory's measurement. A 4×4 k-mesh moved r²SCAN's formation energies of seven defects by up to 0.03 eV (about 1%) in a stack on Si that is 12 Å wide, and a Si vacancy's by 0.18 eV (about 5%) in one of 11 Å. The search for forms had one round unless the method says two, and it can miss a lower one, above all in a glass. After one round, a harder search put some charge over 0.1 eV lower in r²SCAN in 18 of 70 random defects, by 0.55 eV on average (19% of those formation energies) and up to 1.3. After two, a third round did so in 8 of 50 others, by 0.47 eV on average (23% of those formation energies) and up to 1.0. A state with fewer than two unpaired electrons had our DFT code's light search for lower electronic states, and its standard one lowered none of 180 such states. In 139 defects, VASP's r²SCAN levels on the same structures differed by 0.02 eV on average (0.8% of the first layer's HSE06 gap).", "notes": ["In HSE06 these atoms have left their sites in the clean stack, by up to 1.6 Å: in charge −1, Ga157. The energies and levels of such a charge include that rearrangement.", "The defect may have further levels in its own layer's wider gap, since a charge whose orbital lies in the bands of Al₀.₂₅Ga₀.₇₅N can't be kept on it here."], "conventions": "Edges, levels and orbitals count from each functional's own valence edge of Al₀.₂₅Ga₀.₇₅N, where that layer comes nearest to the defect. A formation energy has the Fermi level there, and exchanges atoms with H₂ molecules. Atoms keep their numbers in the clean stack. The near atoms' places count from the defect's centre, with z across the layers. Each is at its periodic image nearest that, so a bond may cross the cell's edge. An IAO charge is an atom's charge in our DFT code's intrinsic atomic orbitals. A distortion includes any shift of whole layers against each other, which so small a cell can exaggerate.", "band_edges_eV": {"HSE06": {"Al₀.₂₅Ga₀.₇₅N": {"valence": 0.0, "conduction": 3.72}, "amorphous SiO₂": {"valence": -0.84, "conduction": 6.63}}, "HISS": {"Al₀.₂₅Ga₀.₇₅N": {"valence": 0.0, "conduction": 4.6}, "amorphous SiO₂": {"valence": -1.07, "conduction": 7.47}}, "TASK": {"Al₀.₂₅Ga₀.₇₅N": {"valence": 0.0, "conduction": 3.68}, "amorphous SiO₂": {"valence": -0.69, "conduction": 7.81}}, "r²SCAN": {"Al₀.₂₅Ga₀.₇₅N": {"valence": 0.0, "conduction": 2.9}, "amorphous SiO₂": {"valence": -0.57, "conduction": 5.79}}, "G₀W₀ from HSE06, in the bulk crystal, on HSE06's scale, with no like correction to the defect's levels": {"known_error": "G₀W₀'s edges aren't shown to be better than the hybrids'. It has no vertex terms or vibrations, its gap of Si is 1.41 eV, or 26% over the 1.12 measured at room temperature, and a start from r²SCAN made seven crystals' gaps 6 to 15% narrower.", "Al₀.₂₅Ga₀.₇₅N": {"valence": -0.83, "conduction": 3.65}}}, "lowest held charges as the Fermi level rises through the gap of Al₀.₂₅Ga₀.₇₅N": {"HSE06": ["+1", "−1"], "HISS": ["+1", "−1"], "TASK": ["+1", "−1"], "r²SCAN": ["+1", "−1"]}, "charge_transition_levels": [{"charges": "+1/−1", "eV": {"HSE06": 3.38, "HISS": 3.78, "TASK": 2.76, "r²SCAN": 2.7}, "against Al₀.₂₅Ga₀.₇₅N": {"in the gap": ["HSE06", "HISS", "TASK", "r²SCAN"]}, "in_HSE06": {"both_charges_can_be_the_lowest": true, "mass_weighted_distortion_angstrom_root_u": 15.4, "note": "The two charges differ in their bonds, so the distortion and any relaxation energy include that rebonding, which may have a barrier.", "from the edges of Al₀.₂₅Ga₀.₇₅N, eV": {"over_valence": 3.38, "under_conduction": 0.34}, "from the edges of amorphous SiO₂, eV": {"over_valence": 4.22, "under_conduction": 3.25}, "eV in a cell of twice the area": 3.41}}], "charge_states": [{"charge": "+1", "formation_energy_eV": {"HSE06": -3.14, "HISS": -3.59, "r²SCAN": -2.49}, "in_HSE06": {"net_spin_moment_mu_B": 0, "atoms": [{"atom": "H267", "bonds_angstrom": {"O158": 0.976}, "iao_charge": 0.43}], "new_bonds_angstrom": {"O158–H267": 0.98}, "largest_move_of_a_host_atom_angstrom": {"within 5 Å": 0.26, "beyond": 0.1}, "included_correction_for_periodic_images_eV": 0.15, "near_atoms_angstrom": {"H267": [0.0, 0.0, 0.0], "O158": [-0.69, 0.0, 0.69], "O231": [0.23, 0.17, -1.94], "Si186": [-1.37, 1.46, 1.2], "Ga157": [-0.15, -0.88, 2.32], "O159": [1.56, -0.33, 2.17], "O217": [2.46, -0.44, -1.04], "Si190": [-1.26, -0.2, -2.46], "O236": [-1.78, -1.46, -1.56], "O171": [-0.17, 2.19, 1.95], "Si194": [1.8, 0.27, -2.35], "O244": [-2.28, 2.08, 0.08], "O160": [-0.09, -2.57, 1.79], "O234": [-2.15, 1.15, -2.31], "O213": [-2.39, 0.7, 2.26], "O249": [-2.57, -2.55, 0.85], "Si183": [-2.97, -2.13, -0.67]}}, "change of HSE06's formation energy in a cell of twice the area, eV": 0.02, "higher_forms_without_the_electronic_search": {"r²SCAN": [{"eV_higher": 0.15, "net_spin_moment_mu_B": 0, "new_bonds_angstrom": {"O158–H267": 0.99}}, {"eV_higher": 0.31, "net_spin_moment_mu_B": 0, "new_bonds_angstrom": {"O160–H267": 1.04}}, {"eV_higher": 0.91, "net_spin_moment_mu_B": 0, "new_bonds_angstrom": {"O172–Si192": 1.9, "O255–H267": 1.02}}, {"eV_higher": 1.04, "net_spin_moment_mu_B": 0, "new_bonds_angstrom": {"O172–Si192": 1.85, "O255–H267": 1.0}}]}}, {"charge": "−1", "formation_energy_eV": {"HSE06": 3.62, "HISS": 3.97, "r²SCAN": 2.92}, "in_HSE06": {"net_spin_moment_mu_B": 0, "atoms": [{"atom": "H267", "bonds_angstrom": {"Ga157": 1.536}, "iao_charge": -0.17}, {"atom": "N12", "bonds_angstrom": {"Ga24": 1.832, "Ga17": 1.836, "Ga19": 1.836}, "bond_angles_degrees": [115.7, 116.6, 118.0], "iao_charge": -0.92, "iao_charge_in_the_clean_stack": -0.86}, {"atom": "Ga157", "bonds_angstrom": {"H267": 1.536, "O158": 1.816, "O159": 1.869, "O160": 1.87}, "bond_angles_degrees": [92.6, 100.3, 106.5, 113.9, 116.7, 124.7], "iao_charge": 0.91, "iao_charge_in_the_clean_stack": 1.11}], "new_bonds_angstrom": {"Ga157–H267": 1.54}, "broken_bonds_angstrom": {"N12–Ga157": 4.02}, "largest_move_of_a_host_atom_angstrom": {"within 5 Å": 1.59, "beyond": 0.42}, "localised_orbitals": [{"eV": 0.49, "spin": "both", "filling": 1.0, "share_on_the_near_atoms": 0.85, "largest_shares": {"H267": 0.42, "O160": 0.17, "Ga157": 0.08, "O159": 0.07}}], "included_correction_for_periodic_images_eV": 0.05, "near_atoms_angstrom": {"O158": [-0.72, 0.06, 0.39], "Ga157": [0.43, -1.29, 0.78], "Si186": [-1.29, 1.28, 1.22], "O231": [0.33, 0.08, -2.27], "H267": [0.84, -2.21, -0.38], "O159": [1.63, -0.4, 1.91], "Si190": [-1.23, -0.22, -2.45], "O217": [2.55, -0.35, -1.15], "O236": [-1.75, -1.53, -1.62], "O171": [-0.17, 2.15, 2.01], "Si194": [1.88, 0.3, -2.47], "O244": [-2.31, 2.1, 0.24], "O234": [-2.06, 1.16, -2.18], "O160": [-0.16, -2.41, 2.16], "O213": [-2.36, 0.67, 2.34], "Si183": [-2.91, -2.14, -0.65], "O249": [-2.51, -2.57, 0.86], "N12": [-0.76, -0.79, 4.59], "Ga19": [0.98, -0.3, 4.94], "Ga17": [-2.04, 0.46, 5.0], "Ga24": [-1.22, -2.54, 4.84]}}, "change of HSE06's formation energy in a cell of twice the area, eV": 0.08, "higher_forms_without_the_electronic_search": {"r²SCAN": [{"eV_higher": 0.41, "net_spin_moment_mu_B": 0, "new_bonds_angstrom": {"N11–Al56": 2.2, "Si206–H267": 1.47}, "broken_bonds_angstrom": {"N11–Si206": 3.36}}, {"eV_higher": 1.13, "net_spin_moment_mu_B": 0, "new_bonds_angstrom": {"N14–Ga59": 2.21, "Ga19–O159": 2.23, "Si208–H267": 1.45}, "broken_bonds_angstrom": {"N14–Si208": 3.25}}, {"eV_higher": 1.89, "net_spin_moment_mu_B": 0, "new_bonds_angstrom": {"Si183–H267": 1.49}}, {"eV_higher": 1.99, "net_spin_moment_mu_B": 0, "new_bonds_angstrom": {"Ga161–O253": 2.13, "Ga169–O251": 2.16, "Si192–H267": 1.45}, "broken_bonds_angstrom": {"Ga137–O151": 2.74, "Ga142–O154": 2.92}}, {"eV_higher": 2.42, "net_spin_moment_mu_B": 0, "new_bonds_angstrom": {"Si187–H267": 1.49}}]}}], "charges_tried_and_not_held": {"HSE06": {"0": "the charge or a change of bonds went elsewhere in the stack"}, "r²SCAN": {"0": "the charge or a change of bonds went elsewhere in the stack"}}, "agreement_of_the_functionals": {"formation_energies_of_one_sign": "2 of 2"}, "run_times": ["r²SCAN relaxation in our DFT code (266 atoms): 43 s on 16 vCPUs (AMD EPYC).", "search of the defect's forms with the learned potential PET-MAD, 2 runs (267 atoms): 246 to 578 s each on 16 vCPUs (AMD EPYC, Intel Xeon).", "r²SCAN single point with a search for lower states in our DFT code (266 atoms): 146 s on 16 vCPUs (AMD EPYC).", "r²SCAN rough single points on the proposed forms in our DFT code, 8 runs (267 atoms): 88 to 182 s each on 16 vCPUs (AMD EPYC, AMD EPYC 9755, Intel Xeon, Intel Xeon 6975P-C).", "r²SCAN relaxation in our DFT code, 21 runs (266 to 267 atoms): 13 to 37 s each on one H100.", "relaxations with a learned potential, and not DFT, 4 runs (267 atoms): 10 to 24 s each on one shared H100.", "r²SCAN single point with a search for lower states in our DFT code, 2 runs (267 atoms): 13 s each on one H100.", "HSE06 relaxation in our DFT code, 6 runs (266 to 533 atoms): 18 to 45 s each on one H100.", "HSE06 single point with a search for lower states in our DFT code (266 atoms): 35 s on one H200.", "HSE06 single point with a search for lower states in our DFT code, 2 runs (267 atoms): 38 to 51 s each on one H100.", "HISS single point with a search for lower states in our DFT code, 3 runs (266 to 267 atoms): 52 to 73 s each on one H100.", "TASK single point with a search for lower states in our DFT code, 2 runs (267 atoms): 13 s each on one H100.", "TASK single point with a search for lower states in our DFT code (266 atoms): 122 s on 16 vCPUs (AMD EPYC).", "HSE06 relaxation in our DFT code (532 atoms): 41 s on one H200."]}